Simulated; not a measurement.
{"formula": "AgCuSO4", "space_group": "I-4", "property": "refractive index and optical absorption", "method": {"name": "r²SCAN by independent particles, moved to HSE06's gap, without excitons, local fields, phonons or spin–orbit coupling", "program": "dft", "known_error": "In our tests on 54 crystals with direct gaps over 1.2 eV, it missed the refractive index measured below the gap by 3% on average, while Abbe numbers were about a quarter too high, and absorption near the edge was often only half the measured."}, "notes": ["The onsets share the error of HSE06's gap. In our tests on 80 compounds of Cu or Ag, HSE06 missed the measured gap by 0.35 eV on average, and was usually too narrow.", "The remaining notes are on the crystal's structure and ground state.", "r²SCAN binds monovalent Cu in oxides too weakly against divalent Cu and the metal, by about 0.1 eV for each Cu atom in our test against measurement. So it makes Cu₂O unstable against CuO and Cu, though the real one is stable.", "r²SCAN puts Cu's and Ag's filled d levels too high, so such a compound's gap is typically 0.8 to 1.5 eV too narrow, and can close."], "caution": "Some of these results are doubtful; see the notes after them.", "structure": {"cell": {"a": 5.738, "c": 5.666}, "sites": [["Ag", "2a", 0, 0, 0], ["Cu", "2b", 0, 0, 0.5], ["S", "2c", 0, 0.5, 0.25], ["O", "8g", 0.1252, 0.3265, 0.3989]], "relaxed_in": "r²SCAN", "starting_structure": "a calculated one from the Alexandria database"}, "values": {"refractive_index_at_long_wavelengths": 1.8, "electronic_permittivity": 3.24, "refractive_index_at_589_nm": 1.84, "refractive_index_at_589_nm_by_polarisation": {"across c": 1.82, "along c": 1.88}, "birefringence_at_long_wavelengths": 0.056, "birefringence_at_589_nm": 0.06, "abbe_number": null, "onset_of_direct_absorption_at_1_per_μm_eV": 3.19, "onset_above_band_gap_eV": 1.06, "onset_of_direct_absorption_at_10_per_μm_eV": 5.25, "direct_absorption_at_589_nm_per_μm": 0, "efficiency_of_an_ideal_solar_cell_0.5_μm_thick_by_direct_absorption_percent": 4.0}, "ground_state": {"method": "r²SCAN", "program": "dft", "energy_above_hull_meV_per_atom": 104, "magnetic_order": "none"}, "notes_on_the_results": {"notes": ["Every transition is moved up by 1.76 eV, which makes the least direct gap 2.59 eV, as in HSE06. The band gap in HSE06 is 2.13 eV, and without phonons nothing is absorbed between the two.", "The transition across r²SCAN's least direct gap, at Γ, is weak: its Kane energy 2|p|²/m is 0.01 eV, as a mean over polarisations (0.00 across c and 0.03 along c). No transition at that point up to 3.0 eV higher has a mean Kane energy of 1 eV.", "Direct absorption that is under 1 per μm, but can still matter in a thick piece, begins at the least direct gap of 2.59 eV.", "Some polarisation reaches 1 per μm at 2.98 eV, and at 3.62 eV all of them do, a spread of 0.65 eV. By axis, it is first reached at 2.98 eV across c and 3.62 eV along c.", "Up to 10 eV, the mean ε₂, smoothed by 0.1 eV, has peaks of 1.5 at 5.7 eV, 2.0 at 7.0 eV and 3.2 at 8.9 eV.", "The mean index rises by 0.0381 from 656 to 486 nm, for an Abbe number of 22.0, which doesn't count, since the crystal absorbs at or near those wavelengths.", "Sunlight (AM1.5G) offers 11.9 mA/cm² above the band gap of 2.13 eV, of which a film 500 nm thick on a mirror, with no reflection at its front, absorbs 2.4 by direct transitions. With only the radiative loss of a perfect absorber with that gap, a film's efficiency would be 4.0%. With so indirect a gap a real film also absorbs with a phonon's help, as silicon does, and could be far more efficient. That is as uncertain as the absorption near the edge.", "The shift exceeds the gap that it corrects, so the strength of the absorption near the edge is uncertain."]}, "run_times": {"this_property": ["HSE06 single point with band energies (7 atoms, 6×6×6 k-mesh, bands at 1 k-point): 14 s on 16 vCPUs (AMD EPYC).", "r²SCAN single point with independent-particle optics (7 atoms, 7×7×7 k-mesh, 56 bands, k·p interpolation between the k-points): 28 s on 4 vCPUs (AMD EPYC).", "r²SCAN single point with independent-particle optics (7 atoms, 7×7×7 k-mesh, 1 k-point for the optics, 10 empty bands): 12 s on 4 vCPUs (AMD EPYC).", "Together these used 6.4 vCPU-minutes."]}}